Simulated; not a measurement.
{"property": "adsorption energy beyond DFT", "adsorbate": "HF", "adsorbate_name": "hydrogen fluoride", "adsorbate_formula": "HF", "surface": "bare Pd(111)", "series": ["Adsorption of the hydrides of C, N, O and F on bare Pd(111), changing the element", "Adsorption of the hydrogen halides on bare Pd(111), changing the halogen", "Adsorption of fluorinating gases on bare Pd(111), changing the gas", "Adsorption of HF on the close-packed faces of bare metals, changing the metal"], "definition": "The energy of the slab with one adsorbate, less those of the relaxed clean slab and the free adsorbate, so that a negative one means binding. It has no zero-point, thermal or spin–orbit term.", "slab": "The slab was cut from the bulk crystal, with 4 atomic layers. The lowest 2 are held at the bulk's places. Its cell has 64 Pd, and one adsorbate on one side, which is 0.95 per nm².", "structures": "A value beyond DFT is from single points on r²SCAN+rVV10's lattice and structures, and not at its own minimum. The structure with the adsorbate is the lowest found in which it stays whole, from poses that learned potentials proposed. No atom of it is within bonding distance of the surface, and it has no ordinary hydrogen bond.", "methods": {"RPA": "Exact exchange and the RPA's correlation on PBEsol's orbitals, with PAW, cutoffs of 570 eV for the orbitals and 200 eV for the response, and the DFT code's own corrections for that cutoff and for the mesh. It takes the whole slab, without spin, in a cell 22 Å high, with a shifted 2×2 mesh, and the free adsorbate in a box. The slab has Fermi–Dirac smearing of 0.1 eV.", "the functionals": "Plane-wave PAW DFT, with a dipole correction and Gaussian smearing of 0.2 eV, extrapolated to none. r²SCAN+rVV10 relaxed the slabs at a cutoff of 570 eV with a shifted 2×2 mesh, and their energies are single points with a shifted 3×3 mesh. rev-vdW-DF2 and vdW-DF2 each relaxed the lowest structure and its references again, with no search of its own (so a looser form may be lower in it) and with the slab scaled to its own lattice, at 510 eV (570 for vdW-DF2). The free adsorbate is in a box, at Γ with 0.01 eV of smearing. The DFT code's cutoffs are the middle of a smooth edge, and its single points have its search for lower electronic states. The slab's runs have no spin, though r²SCAN+rVV10 would lower the clean one's free energy at this smearing by 0.43 eV by making it magnetic, which is probably an artefact."}, "known_errors": {"beyond DFT": "This sort of face and adsorbate is unchecked against measurements. Against 16 measured energies of NH₃ and small organic molecules on Cu, Ag, Au and Pt, RPA erred by 0.12 eV (18%) on average, and missed our marks for changes between like cases; r²SCAN+rVV10 erred by 0.22 eV (31%) in the same cases. In tests of convergence alone, a finer mesh or a higher response cutoff moved the RPA by 0.01 eV (1%) on average.", "the functionals": "Against 16 measured energies of NH₃ and small organic molecules on Cu, Ag, Au and Pt, r²SCAN+rVV10 failed our check. It missed them by 0.22 eV on average (31% of their mean), always binding too strongly, and changes between like cases by 0.22 eV (42%). The other methods' errors in the energies were 11% in rev-vdW-DF2, 34% in vdW-DF2 and 55% in RPBE (4 cases). None of those adsorbates had F. Against the RPA on its own structures, on Cu, Ru, Mo and TiN, r²SCAN+rVV10 bound molecules more strongly by 0.42 eV on average (44%, in 38 cases), and atoms and radicals by 0.45 eV (12%, in 17). rev-vdW-DF2 did so by 21% and 13%. In 70 random cases, two searches that were at least as thorough as this one differed by over 0.05 eV in five (by up to 1.2 eV, or about 50%), and in a sixth only one of them found a minimum with the molecule whole. So a lower structure is missed in a few per cent or more. In 25 cases, 1.3 to 2 times the area moved the energy by 0.02 eV on average (1%), and 0.19 at most. On ten metallic faces two more held layers moved CO's and O's energies by 0.06 eV on average (2%), and by 0.13 at most."}, "adsorption_energy_eV": {"RPA": -0.05, "r²SCAN+rVV10": -0.27, "rev-vdW-DF2": -0.19, "vdW-DF2": -0.17}, "agreement": "All the methods agree on the sign.", "structure": {"about": "In Å, from the slab's nearest atom, with z along the outward normal.", "cell_ang": [[11.004, 0.0, 0.0], [-5.502, 9.529, 0.0], [0.0, 0.0, 24.0]], "adsorbate": ["F 1.35 -1.52 2.67", "H 1.22 -0.85 2.03"], "nearest_atoms_of_the_slab": ["Pd 0.00 0.00 0.00", "Pd 1.38 -2.40 0.00", "Pd 2.75 0.00 0.00", "Pd -1.38 -2.39 0.00", "Pd 1.38 2.38 0.01", "Pd 4.13 -2.39 0.00", "Pd 0.00 -4.77 0.00", "Pd 2.75 -4.78 0.00", "Pd -0.01 -1.59 -2.25", "Pd -2.75 0.00 0.00"]}, "run_times": ["the RPA on PBEsol's orbitals, in the DFT code, 3 runs (2 to 66 atoms): 12 to 196 s each on one H100."]}